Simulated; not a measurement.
{"formula": "Mg5In2Al", "space_group": "I4/mmm", "property": "plasma frequency and Fermi velocity", "method": {"name": "r²SCAN", "program": "The DFT code and BoltzTraP2 26.3.1", "known_error": "In our tests on 28 metals, its plasma frequencies missed the measured ones by 13% in the median and were mostly too high, most of all in the magnets Fe and FeSn, at 1.7 and 2.6 times the measured."}, "notes": ["BoltzTraP2 interpolated the bands from 1826 irreducible k-points. The sums over the Fermi surface are at 300 K, without spin–orbit coupling. The plasma frequency is Drude's, unscreened. All electrons are taken to have one mean free path λ, which isn't calculated. Correlations that make electrons heavier are left out."], "structure": {"cell": {"a": 4.471, "c": 17.389}, "sites": [["Mg", "2a", 0, 0, 0], ["Mg", "8g", 0, 0.5, 0.1209], ["In", "4e", 0, 0, 0.2483], ["Al", "2b", 0, 0, 0.5]], "relaxed_in": "r²SCAN", "starting_structure": "a calculated one from the Alexandria database"}, "values": {"plasma_frequency_eV": 7.66, "rms_fermi_velocity_1e5_m_per_s": 11.2, "resistivity_times_mean_free_path_1e-16_ohm_m2": 9.93, "lowest_plasma_frequency_eV": 7.21, "highest_plasma_frequency_eV": 7.87, "resistivity_times_mean_free_path_along_best_axis_1e-16_ohm_m2": 9.56, "resistivity_times_mean_free_path_along_worst_axis_1e-16_ohm_m2": 10.8}, "ground_state": {"method": "r²SCAN", "program": "dft", "energy_above_hull_meV_per_atom": 47, "magnetic_order": "none"}, "notes_on_the_results": {"notes": ["The plasma frequency is 7.87 eV in the ab plane and 7.21 along c, with a root mean square of 7.66. On their own k-mesh, these sums have 0.39 states per eV and atom at the Fermi level.", "The resistivity times λ is 9.56 × 10⁻¹⁶ Ω m² in the ab plane and 10.8 along c, with a harmonic mean of 9.93."]}, "run_times": {"this_property": ["r²SCAN single point with band energies, 2 runs (8 atoms, 243 k-points): 13 s (bands at 60 k-points) and 14 s (bands at 108 k-points) on 4 vCPUs (AMD EPYC).", "r²SCAN single point with band energies, 7 runs (8 atoms, 243 k-points): from 8 s (bands at 264 k-points) to 23 s (bands at 320 k-points) on 16 vCPUs, summing to 84 s.", "BoltzTraP2, band interpolation and Boltzmann transport, 5 runs (8 atoms, 6 bands): from 10 s (108 irreducible k-points) to 27 s (1,826 irreducible k-points) on 4 vCPUs (AMD EPYC), summing to 75 s.", "Together these used 29 vCPU-minutes."]}}